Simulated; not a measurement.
{"formula": "Y2Zn4Al3", "space_group": "Cmce", "property": "optical response and colour of a metal", "method": {"name": "r²SCAN", "program": "dft", "known_error": "In our tests on 21 metals, its reflectance near 633 nm missed the measured one by 4 percentage points in the median, but by 19 to 28 in copper, TiN and AuAl₂, and in an earlier test by 38 in VN."}, "notes": ["The spectrum is that of independent particles, without local fields or spin–orbit coupling. The free electrons' damping isn't calculated, but taken as 0.1 eV. The transitions between bands are smeared by 0.1 eV, and their lifetimes, which would smooth peaks and dips, are left out.", "A reflectance is a flat surface's at normal incidence, and the colour is that of its mirror reflection in daylight. They and ε are means over polarisations. The film is free-standing and has that mean ε, and the sunlight is AM1.5G. The sphere is far smaller than the wavelength, and a value for a range is a mean over photon energy.", "The lowest plasmon is taken as the first energy at which ε₁ rises through zero with an ε₂ under 2, or under 5 if that zero is sharp. The strongest peak of energy loss can lie far higher. Over 8 eV ε₁ often grazes zero, so the plasmon can be many eV wide, and another zero could have counted. Its energy hasn't been tested against measurement."], "values": {"unscreened_plasma_energy_of_free_electrons_eV": 3.79, "least_unscreened_plasma_energy_over_polarisations_eV": 2.8, "polarisation_of_plasmon_and_onset": "along a", "lowest_plasmon_eV": 13.78, "interband_onset_eV": null, "reflectance_percent": {"450 nm": 57, "550 nm": 59, "633 nm": 62, "650 nm": 63}, "permittivity_at_633_nm": {"ε1": -7.1, "ε2": 23}, "interband_ε2": {"0.5 eV": 106, "0.75 eV": 56, "1 eV": 43, "1.25 eV": 35, "1.5 eV": 28, "2 eV": 22, "3 eV": 15, "5 eV": 7.3}, "plasmonic_quality_−ε1/ε2_at_633_nm": 0.31, "colour_CIELAB": {"L*": 82, "a*": 1, "b*": 2, "C*": 3}, "sunlight_absorbed_by_an_opaque_piece_percent": 35, "daylight_through_a_10_nm_film_percent": 21, "width_of_hyperbolic_range_eV": 0.0, "absorption_of_a_small_sphere_in_water_um2_per_um3": {"400 to 700 nm": 14, "700 to 1350 nm": 4.4}, "mean_interband_ε2_from_800_to_2500_nm": 48}, "structure": {"cell": {"a": 5.721, "b": 15.257, "c": 7.584}, "sites": [["Y", "8f", 0, 0.1049, 0.4013], ["Zn", "8e", 0.25, 0.4346, 0.25], ["Zn", "8f", 0, 0.1731, 0.0155], ["Al", "4a", 0, 0, 0], ["Al", "8e", 0.25, 0.2674, 0.25]], "relaxed_in": "r²SCAN", "starting_structure": "a calculated one from the Alexandria database"}, "ground_state": {"method": "r²SCAN", "program": "dft", "energy_above_hull_meV_per_atom": 94, "magnetic_order": "none"}, "notes_on_the_results": {"notes": ["The free electrons' plasma energy is 3.79 eV (4.7 along a, 2.8 along b and 3.7 along c). The plasmon is given for light polarised along a, where the crystal conducts best. With the transitions between bands, the lowest plasmon lies at 13.78 eV, where that polarisation's ε₁ rises through zero and ε₂, with the free electrons' part, is 0.35.", "For light polarised along a, the ε₂ of the transitions between bands is already over 1 at 0.3 eV, the lowest energy that is looked at, so no onset is given. A clear window, in which it stays under 1 just above the plasmon, is looked for only where the plasmon lies under 5 eV.", "At 633 nm, depending on the polarisation, it reflects 59% along a, 63% along b and 64% along c, a contrast of 5 points.", "The absorption of a small sphere of it in water has no strong, clear peak between 0.5 and 5 eV, but rises to 68 μm² per μm³ by 5 eV. The sphere's plasmon needs ε₁ near −3.5 and a small ε₂."]}, "run_times": {"this_property": ["r²SCAN single point with independent-particle optics (18 atoms, 192 k-points, 96-point k-mesh for the optics, 199 bands, k·p interpolation between the k-points): 54 s on 16 vCPUs (Intel Xeon)."]}}